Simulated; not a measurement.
{"formula": "Hg2CdZnS4", "space_group": "I-42m", "property": "doping limits", "method": {"name": "r²SCAN supercells of the charged native defects, at one k-point, corrected for their size, and set against HSE06's band edges", "program": "VASP 6.6.1, with our DFT code for the band edges and the permittivity, and pydefect 0.10.1 for the correction", "known_error": "Where two crystals' limits differed by 0.75 eV or more, the one with the lower value had reached the higher measured carrier density in 26 of 26 p-type pairs, mostly against three oxides, and 36 of 47 n-type ones, and in wide gaps the limits can be too hopeful by 0.7 eV or more."}, "notes": ["A limit is the Fermi level at which the first of these native defects costs nothing, and says nothing of whether a dopant dissolves or is shallow."], "caution": "The crystal's structure or ground state is in some doubt; see the notes after the results.", "values": {"host_band_gap_eV": 1.37, "p_type_limit_above_valence_band_eV": 0.05, "n_type_limit_below_conduction_band_eV": -0.48, "growth_for_these_limits": "the best for each doping"}, "structure": {"cell": {"a": 5.783, "c": 11.514}, "sites": [["Hg", "4d", 0, 0.5, 0.25], ["Cd", "2a", 0, 0, 0], ["Zn", "2b", 0, 0, 0.5], ["S", "8i", 0.2349, 0.2349, 0.3835]], "relaxed_in": "r²SCAN", "starting_structure": "a calculated one from the Alexandria database"}, "ground_state": {"method": "r²SCAN", "program": "our DFT code", "energy_above_hull_meV_per_atom": 24, "magnetic_order": "none"}, "repeats": [{"of": "the study of doping limits", "report": ["With r²SCAN, our DFT code recomputed the defects that set a limit in VASP, or come within 0.15 eV of that, on VASP's structures, with its own PAW files and elemental energies. The conditions of growth, the permittivity and HSE06's shift of the band edges weren't recomputed. Our DFT code's orbitals weren't examined, so VASP's runs decide which states count, and which of them move with a band edge. VASP's values are in brackets. Counted from its band edge into the gap, the p-type limit is 0.08 eV (0.05) and the n-type limit is −0.52 eV (−0.48)."], "run_times": {"this_calculation": ["Our DFT code, r²SCAN single point, 6 runs (1 k-point): from 13 s (48 atoms) to 21 s (49 atoms, charged cell) on 4 vCPUs (AMD EPYC), summing to 1.7 min.", "pydefect, finite-size charge corrections, 5 runs: 2 s each on 4 vCPUs, summing to 10 s.", "Together these used 7.5 vCPU-minutes."]}}], "notes_on_the_results": {"notes": ["The limits are from vacancies of Hg, Cd, Zn and S; interstitial Hg, Cd, Zn and S; the antisites S on Hg, S on Cd, S on Zn, Hg on S, Cd on S and Zn on S. Net charges are in brackets, with any spin. With its electrons paired, each is taken at its usual charges, or, if it has none, at growing charges of both signs, up to one that is too great for it, and beyond 4 only as far as its ions' full charges lead. Unpaired electrons are tried where one of those states has a level for them. A listed state needn't be the defect's stable one anywhere in the gap, and at a high charge may include carriers that the host traps beside it. The supercell has 48 atoms, and its images lie 10.8 Å apart. There, at one mean-value k-point, away from Γ, VASP relaxed 61 defect structures with PBEsol, and then, with r²SCAN, each defect's best at each charge that it held. A relaxation stops, often at its first step in the second functional, once it is predicted to gain under 4 meV more in the first or 8 meV in the second, and that gain is counted. One that runs out of steps may have up to 50 meV left. The size correction (after Kumagai and Oba) uses a static permittivity of 12.9 to 16.5 by axis.", "Aligned by the mean electrostatic potential, HSE06's valence-band top lies 0.37 eV below r²SCAN's, and its conduction-band bottom 0.24 eV above r²SCAN's, whose gap is 0.76 eV with the supercell's settings. These values leave out spin–orbit coupling, which hardly changes the ground state's gap. The chemical potentials are bounded by the crystal's competing phases, calculated in our DFT code with r²SCAN at 0 K. Any lower form of its own formula is ignored. These energies put the crystal 24 meV per atom above its competing phases of other formulas, which is within the functional's error, so it is taken as level with them, which narrows the chemical potentials' range or fixes them.", "p-type limit: 0.05 eV, counted from the valence-band top into the gap. With the Fermi level there, interstitial Zn (2+) costs nothing. By HSE06's edges that is too near the edge to tell whether p-type doping is hindered. This is with chemical potentials, counted from the elements at 0 K, of −0.48 eV for Hg, −1.62 eV for Cd, −1.96 eV for Zn and 0.00 eV for S, in equilibrium with elemental S, solid CdS from the Materials Project, solid HgS from the Materials Project and solid ZnS from the Materials Project.", "In that growth, with the Fermi level at the valence-band top, the formation energies, in the order in which the donors would pin it, are −0.11 eV for interstitial Zn (2+), 0.08 eV for the S vacancy (2+), 0.25 eV for Hg on S (2+), 0.27 eV for interstitial Cd (2+), 0.42 eV for interstitial Hg (2+), 1.05 eV for S on Zn (4+), 1.13 eV for Cd on S (4+), 1.14 eV for Zn on S (4+), 1.01 eV for S on Zn (3+, spin 1/2), 0.76 eV for S on Zn (2+), 0.81 eV for S on Cd (2+), 0.94 eV for S on Hg (2+), 1.86 eV for Cd on S (2+), 2.21 eV for Zn on S (2+), 1.20 eV for S on Zn (+, spin 1/2), 1.30 eV for S on Hg (+, spin 1/2), 1.32 eV for S on Cd (+, spin 1/2) and 3.36 eV for Zn on S (+, spin 1/2). Where a defect costs more at a greater charge, by these energies it never takes that charge with the Fermi level in the gap. Interstitial Zn (2+) has 4 S at 2.38 Å.", "n-type limit: −0.48 eV, counted from the conduction-band bottom into the gap, and so inside the band. Only with the Fermi level there would the Cd vacancy (2−) cost nothing. This is with chemical potentials, counted from the elements at 0 K, of 0.00 eV for Hg, −1.14 eV for Cd, −1.48 eV for Zn and −0.48 eV for S, in equilibrium with elemental Hg, solid CdS from the Materials Project, solid HgS from the Materials Project and solid ZnS from the Materials Project.", "In that growth, with the Fermi level at the conduction-band bottom, the formation energies, in the order in which the acceptors would pin it, are 0.95 eV for the Cd vacancy (2−), 1.02 eV for the Hg vacancy (2−), 1.03 eV for the Zn vacancy (2−), 2.02 eV for the S vacancy (2−), 3.51 eV for Hg on S (2−), 1.89 eV for the S vacancy (−, spin 1/2), 3.82 eV for interstitial S (2−), 2.07 eV for the Cd vacancy (−, spin 1/2), 2.09 eV for the Zn vacancy (−, spin 1/2), 4.77 eV for Cd on S (2−), 5.00 eV for Zn on S (2−), 2.91 eV for Hg on S (−, spin 1/2), 3.72 eV for interstitial S (−, spin 1/2), 4.06 eV for Cd on S (−, spin 1/2) and 4.49 eV for Zn on S (−, spin 1/2). Where a defect costs more at a greater charge, by these energies it never takes that charge with the Fermi level in the gap. Around the Cd vacancy (2−), its 4 nearest S (at first 2.55 Å away) move about 0.2 Å inwards.", "S on Hg (4+), S on Hg (3+), S on Cd (4+), S on Cd (3+), Hg on S (4+) and Hg on S (3+) are left out, since each doesn't hold that charge here, and takes electrons from the valence band or from distant atoms. Hg on S (4−), Hg on S (3−), Cd on S (4−), Cd on S (3−), Zn on S (4−) and Zn on S (3−) are left out, since each doesn't hold that charge here, and gives electrons to the conduction band or to distant atoms. Whether a defect holds a charge was tested only in PBEsol or r²SCAN, so a state that is left out might be held with the Fermi level between r²SCAN's band edge and HSE06's. Both limits lie beyond r²SCAN's own band edges, so such a state could pin the Fermi level sooner. A hole or an electron in a wide orbital that is made of a band's own states is taken to move with that band's edge from r²SCAN to HSE06. The formation energies above include that change, which is 0.37 eV for the Cd vacancy (−, spin 1/2) and 0.37 eV for the Zn vacancy (−, spin 1/2).", "The remaining notes are on the crystal's structure and ground state.", "Without spin–orbit coupling, a narrow gap in r²SCAN of a compound of Sb, Te, Hg or Tl can be too wide as well as too narrow."]}, "run_times": {"this_property": ["Our DFT code, HSE06 single point (8 atoms, 75 k-points): 32 s on 16 vCPUs (AMD EPYC).", "Our DFT code, r²SCAN single point with band energies (8 atoms, 5×5×5 k-mesh, bands at 4 k-points): 8 s on 4 vCPUs (AMD EPYC).", "Our DFT code, r²SCAN DFPT Γ-point phonons, permittivity and Born charges with their ground state (8 atoms, 200 k-points, further k-points of its own for the field's response): 52 s on 16 vCPUs (AMD EPYC).", "pydefect, finite-size charge corrections, 95 runs: 1 to 4 s each on 4 vCPUs, summing to 3.8 min.", "Its runs, timed or not, include those on the perfect crystal, and any on an element, but not those behind its hull of competing phases."]}}